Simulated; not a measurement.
{"formula": "SrBi2O6", "space_group": "P6_3/mcm", "property": "infrared spectrum", "method": {"name": "r²SCAN, from the harmonic vibrations at Γ and the Born charges", "program": "dft", "known_error": "In our tests of r²SCAN on 200 measured infrared and Raman lines of 41 crystals, half of the frequencies were within 1.6% and nine in ten within 7%, soft ones worst, but no intensity was compared with a measurement."}, "notes": ["Only a few kinds of bond are examined in naming a mode's motion, so it may also stretch others.", "The lines are at their harmonic, transverse frequencies. Stability away from Γ wasn't calculated. Intensities are areas, averaged over directions and for a mole of the formula as it's written. A relative one has the largest as 100, and is null where symmetry forbids the line. Brackets give the direction of the field that is absorbed. Only the main shares of the kinetic energy are given.", "The values leave out spin–orbit coupling.", "The remaining notes are on the crystal's structure and ground state.", "The gap in r²SCAN is typically 20 to 30% too narrow, by our tests."], "caution": "The crystal's structure or ground state is in some doubt; see the notes after the results.", "structure": {"cell": {"a": 5.547, "c": 10.947}, "sites": [["Sr", "2a", 0, 0, 0.25], ["Bi", "4d", "1/3", "2/3", 0], ["O", "12k", 0.3694, 0, 0.1068]], "relaxed_in": "r²SCAN", "starting_structure": "a guess, made by putting other elements into another crystal's structure, and relaxing or resizing it with learned potentials"}, "values": {"infrared_active_lines": 7, "strongest_line_cm-1": 451, "its_intensity_km_per_mol": 2735, "total_intensity_km_per_mol": 5213, "highest_polar_longitudinal_frequency_cm-1": 586, "lines": [{"frequency_cm-1": 40, "symmetry": "E2u", "relative_intensity": null, "raman_active": false, "kinetic_energy": "Bi 81%, O 19%"}, {"frequency_cm-1": 79, "symmetry": "B1u", "relative_intensity": null, "raman_active": false, "kinetic_energy": "Bi 82%, O 18%"}, {"frequency_cm-1": 85, "symmetry": "B1g", "relative_intensity": null, "raman_active": false, "kinetic_energy": "Bi 96%"}, {"frequency_cm-1": 92, "symmetry": "A2g", "relative_intensity": null, "raman_active": false, "kinetic_energy": "Bi 97%"}, {"frequency_cm-1": 109, "symmetry": "E2g", "relative_intensity": null, "raman_active": true, "kinetic_energy": "Sr 98%"}, {"frequency_cm-1": 120, "symmetry": "E1u (⊥ c)", "relative_intensity": 4, "raman_active": false, "kinetic_energy": "Sr 85%"}, {"frequency_cm-1": 124, "symmetry": "A2u (∥ c)", "relative_intensity": 5, "raman_active": false, "kinetic_energy": "Sr 71%, O 24%"}, {"frequency_cm-1": 153, "symmetry": "E1g", "relative_intensity": null, "raman_active": true, "kinetic_energy": "O 94%"}, {"frequency_cm-1": 166, "symmetry": "B2g", "relative_intensity": null, "raman_active": false, "kinetic_energy": "Sr 99%"}, {"frequency_cm-1": 171, "symmetry": "E2g", "relative_intensity": null, "raman_active": true, "kinetic_energy": "O 88%"}, {"frequency_cm-1": 210, "symmetry": "A2u (∥ c)", "relative_intensity": 0, "raman_active": false, "kinetic_energy": "O 76%"}, {"frequency_cm-1": 214, "symmetry": "E1g", "relative_intensity": null, "raman_active": true, "kinetic_energy": "Bi 92%"}, {"frequency_cm-1": 219, "symmetry": "E2g", "relative_intensity": null, "raman_active": true, "kinetic_energy": "Bi 84%"}, {"frequency_cm-1": 222, "symmetry": "B1u", "relative_intensity": null, "raman_active": false, "kinetic_energy": "O 95%"}, {"frequency_cm-1": 235, "symmetry": "E2u", "relative_intensity": null, "raman_active": false, "kinetic_energy": "O 90%"}, {"frequency_cm-1": 247, "symmetry": "B2g", "relative_intensity": null, "raman_active": false, "kinetic_energy": "O 100%"}, {"frequency_cm-1": 247, "symmetry": "E1u (⊥ c)", "relative_intensity": 52, "raman_active": false, "kinetic_energy": "O 90%"}, {"frequency_cm-1": 264, "symmetry": "A1g", "relative_intensity": null, "raman_active": true, "kinetic_energy": "O 100%"}, {"frequency_cm-1": 419, "symmetry": "E1g", "relative_intensity": null, "raman_active": true, "kinetic_energy": "O 100%", "motion": "stretches Bi–O"}, {"frequency_cm-1": 431, "symmetry": "E2g", "relative_intensity": null, "raman_active": true, "kinetic_energy": "O 100%", "motion": "stretches Bi–O"}, {"frequency_cm-1": 441, "symmetry": "E2u", "relative_intensity": null, "raman_active": false, "kinetic_energy": "O 91%", "motion": "stretches Bi–O"}, {"frequency_cm-1": 451, "symmetry": "E1u (⊥ c)", "relative_intensity": 100, "raman_active": false, "kinetic_energy": "O 93%", "motion": "stretches Bi–O"}, {"frequency_cm-1": 480, "symmetry": "E2u", "relative_intensity": null, "raman_active": false, "kinetic_energy": "O 100%", "motion": "stretches Bi–O"}, {"frequency_cm-1": 490, "symmetry": "A2u (∥ c)", "relative_intensity": 29, "raman_active": false, "kinetic_energy": "O 84%, Bi 16%", "motion": "stretches Bi–O"}, {"frequency_cm-1": 495, "symmetry": "E1u (⊥ c)", "relative_intensity": 1, "raman_active": false, "kinetic_energy": "O 99%", "motion": "stretches Bi–O"}, {"frequency_cm-1": 498, "symmetry": "B1g", "relative_intensity": null, "raman_active": false, "kinetic_energy": "O 96%", "motion": "stretches Bi–O"}, {"frequency_cm-1": 505, "symmetry": "A2g", "relative_intensity": null, "raman_active": false, "kinetic_energy": "O 97%", "motion": "stretches Bi–O"}, {"frequency_cm-1": 562, "symmetry": "E1g", "relative_intensity": null, "raman_active": true, "kinetic_energy": "O 97%", "motion": "stretches Bi–O"}, {"frequency_cm-1": 565, "symmetry": "A1u", "relative_intensity": null, "raman_active": false, "kinetic_energy": "O 100%", "motion": "stretches Bi–O"}, {"frequency_cm-1": 569, "symmetry": "B2u", "relative_intensity": null, "raman_active": false, "kinetic_energy": "O 100%", "motion": "stretches Bi–O"}, {"frequency_cm-1": 569, "symmetry": "E2g", "relative_intensity": null, "raman_active": true, "kinetic_energy": "O 97%", "motion": "stretches Bi–O"}, {"frequency_cm-1": 575, "symmetry": "B2g", "relative_intensity": null, "raman_active": false, "kinetic_energy": "O 99%", "motion": "stretches Bi–O"}, {"frequency_cm-1": 577, "symmetry": "A1g", "relative_intensity": null, "raman_active": true, "kinetic_energy": "O 100%", "motion": "stretches Bi–O"}, {"frequency_cm-1": 578, "symmetry": "B1u", "relative_intensity": null, "raman_active": false, "kinetic_energy": "O 88%", "motion": "stretches Bi–O"}]}, "ground_state": {"method": "r²SCAN", "program": "dft", "energy_above_hull_meV_per_atom": 31, "magnetic_order": "none"}, "notes_on_the_results": {"notes": ["By symmetry, the optical modes are 2A1g + 4E1g + 5E2g, seen in Raman spectra alone; 3A2u + 4E1u, seen in infrared spectra alone; and A1u + 2A2g + 2B1g + 3B1u + 3B2g + B2u + 4E2u, seen in neither.", "The Born charges, as means over directions and each element's atoms, are 2.70 for Sr, 4.33 for Bi and −1.89 for O. A line's dipole needn't follow from the mean Born charges, since their principal values run from 2.44 to 5.27 for Bi and from −2.68 to −1.11 for O.", "The remaining notes are on the crystal's structure and ground state.", "Another structure of this formula, a measured one (COD 1544910) in space group P-31m, lies 10 meV per atom below the crystal."]}, "run_times": {"this_property": ["r²SCAN DFPT Γ-point phonons, permittivity and Born charges with their ground state (18 atoms, 75 k-points, further k-points of its own for the field's response): 33 s on 16 vCPUs (AMD EPYC)."]}}